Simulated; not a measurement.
{"formula": "Ni0.667Cu0.333Nb2O6", "space_group": "Pbcn", "property": "random alloy", "of": {"alloy": "Ni1-xCuxNb2O6", "x": 0.333}, "method": {"name": "r²SCAN+U (U = 2.4 eV on Ni) on a special quasirandom cell of 108 atoms, at 0 K and without the entropy of mixing; the gap is HSE06's without spin–orbit coupling, from that cell's highest filled level to its lowest empty one", "program": "The DFT code, and icet 4.0 for the arrangement", "known_error": "In our tests on 44 magnetic insulators of 3d metals, HSE06 missed the measured gap, mostly an edge of absorption, by 0.7 eV on average, and was usually too wide."}, "notes": ["The gap is that of one small arrangement, whose outermost levels may lie on a few atoms, so it can differ in a larger cell.", "In our tests two codes' mixing energies differed by up to 1.3 meV per atom, which here would be 0.05 eV in the interaction parameter.", "r²SCAN+U can choose the wrong magnetic order for an end member, or give one to a crystal that really has none.", "The cell holds only 4 Cu atoms, so it is a rough stand-in for a random alloy.", "The distances are means over each shared site's 6 nearest atoms in the structure that is given, and leave out any bond that the cell has formed since.", "The formation energy is relative to fcc Cu, Ni's fitted energy, bcc Nb and O₂'s fitted energy.", "r²SCAN binds monovalent Cu in oxides too weakly against divalent Cu and the metal, by about 0.1 eV for each Cu atom in our test against measurement. So it makes Cu₂O unstable against CuO and Cu, though the real one is stable."], "caution": "Some of these results are doubtful; see the notes after them.", "values": {"band_gap_eV": 3.43, "mixing_energy_meV_per_atom": 1.7, "interaction_parameter_eV_per_shared_site": 0.067, "formation_energy_eV_per_atom": -2.602, "net_spin_moment_μB_per_atom": 0.19, "mean_sizes_of_spin_moments_in_atomic_spheres_μB": {"Cu": 0.71, "Ni": 1.7}, "density_g_per_cm3": 5.62, "volume_Å3_per_atom": 11.24, "volume_above_vegards_law_percent": -0.1, "mean_lengths_of_the_given_structures_bonds_Å": {"Ni–O": 2.07, "Cu–O": 2.07}}, "structure": {"cell": {"a": 14.108, "b": 5.722, "c": 5.011}, "sites": [[{"Ni": 0.667, "Cu": 0.333}, "4c", 0, 0.1549, 0.25], ["Nb", "8d", 0.1591, 0.3183, 0.752], ["O", "8d", 0.0782, 0.1198, 0.9199], ["O", "8d", 0.0952, 0.3926, 0.4279], ["O", "8d", 0.2446, 0.3775, 0.083]], "relaxed_in": "r²SCAN+U", "starting_structure": "one between the relaxed NiNb2O6 and CuNb2O6, both begun in the structure of NiNb2O6, which is a measured one from the Crystallography Open Database"}, "ground_state": {"method": "r²SCAN+U", "program": "dft", "energy_above_hull_meV_per_atom": 4}, "notes_on_the_results": {"notes": ["The cell didn't keep the structure that is given, since the atoms of one kind of site moved 0.08 Å together, so its values are those of a distorted form.", "By a learned potential, CuNb2O6 would distort in this structure and gain 9 meV per atom. Its energy and volume leave that out, while the alloy's cell was free to distort, so the mixing energy may be too low, and the departure from Vegard's law may be the distortion's.", "The cell's spins were started in the ferromagnetic order that was found for NiNb2O6, but any on Cu as they lie in CuNb2O6. No other start was tried, so a lower state may exist, and a real alloy's spins may be disordered. The mixing energy is taken from each end member's own lowest state, which for CuNb2O6 is ferromagnetic.", "The structure is the supercell's average, in NiNb2O6's symmetry, and the atoms lie up to 0.16 Å from its sites. A learned potential took the relaxation's first steps, and DFT finished it."]}, "run_times": {"this_property": ["The learned potential PET-OMat, first guess at the structure, which DFT may not use (36 atoms): 10 s on 4 vCPUs (AMD EPYC).", "r²SCAN+U single point, 5 runs (36 atoms, 24 k-points): from 15 s (light settings) to 40 s (spin-polarised, light settings) on 4 vCPUs (AMD EPYC), summing to 2.5 min.", "r²SCAN+U single point, 14 runs (spin-polarised): from 11 s (36 atoms, 24 k-points, light settings) to 77 s (36 atoms, 100 k-points) on 16 vCPUs, summing to 7.5 min.", "r²SCAN+U relaxation (36 atoms, 24 k-points, spin-polarised, 6 steps): 28 s on 16 vCPUs (Intel Xeon).", "r²SCAN+U single point with band energies (36 atoms, 100 k-points, bands at 49 k-points, spin-polarised): 2.1 min on 16 vCPUs (AMD EPYC).", "r²SCAN+U single point with band energies (36 atoms, 100 k-points, bands at 18 k-points, spin-polarised): 4 s on one H100 GPU.", "The learned potential PET-MAD, first guess at the structure, which DFT may not use (36 atoms): 11 s on 4 vCPUs (Intel Xeon).", "r²SCAN single point, 2 runs (36 atoms): 47 s (50 k-points, light settings) and 68 s (24 k-points, spin-polarised) on 4 vCPUs (Intel Xeon).", "r²SCAN single point, 19 runs (spin-polarised): from 8 s (36 atoms, 48 k-points, light settings) to 92 s (72 atoms, 30 k-points, light settings) on 16 vCPUs, summing to 14 min.", "r²SCAN relaxation (36 atoms, 50 k-points, spin-polarised, 7 steps): 21 s on 16 vCPUs (AMD EPYC).", "r²SCAN single point with band energies, 2 runs (36 atoms, 100 k-points, spin-polarised): 33 s (bands at 86 k-points) and 48 s (bands at 11 k-points) on 16 vCPUs.", "The learned potential PET-OMat, relaxations of the shaken end members, with the choice of their supercell (108 atoms): 94 s on 4 vCPUs (Intel Xeon).", "icet and the learned potential PET-OMat, search for a special quasirandom structure, and its relaxation to start DFT from (108 atoms): 80 s on 4 vCPUs (Intel Xeon).", "r²SCAN+U relaxation (108 atoms, 24 k-points, spin-polarised, 7 steps): 13 min on 16 vCPUs (Intel Xeon).", "r²SCAN+U single point (108 atoms, 40 k-points, spin-polarised): 4.0 min on 16 vCPUs (AMD EPYC).", "r²SCAN+U single point with band energies, 3 runs (108 atoms, 40 k-points, spin-polarised): from 24 min (bands at 55 k-points) to 33 min (bands at 54 k-points) on 16 vCPUs (Intel Xeon), summing to 89 min.", "HSE06 single point with band energies (108 atoms, 4 k-points, bands at 3 k-points, spin-polarised): 7.2 min on 32 vCPUs (Intel Xeon).", "Together these used 39 vCPU-hours and 4 s of an H100.", "Its runs, timed or not, include those on its pure end members."]}}